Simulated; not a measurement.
{"formula": "CeEuNi2Sn4", "space_group": "Amm2", "property": "magnetic ground state among collinear orders", "method": {"name": "r²SCAN", "program": "dft", "known_error": "On compounds of Ce, Yb and the actinides in our tests, it told rightly whether a magnet has a net moment or is an antiferromagnet in 29 of 41, and gave moments to 30 of 43 that have no magnetic order. Its competing phases and elements may have used any of our builds. Put on one zero, their energies agreed within 0.13 meV per atom in nine of ten, but about one magnetic run in fifty ended in another state."}, "notes": ["The moments are spins alone, and a site's is that within a sphere whose radius is about 0.4 of its atom's shortest bond.", "A label such as Ni2 counts that element's sites, in the structure's order.", "The values with spin–orbit coupling rest on a further run, with no atom moved and the spins started along c. All the others leave it out. A small change in Ce's spin doesn't show that the coupling matters little.", "r²SCAN leaves the 4f electron of trivalent Ce at the Fermi level, which can make an insulator a metal. A partly filled 4f shell has several states in r²SCAN, and a calculation can end in one that is up to 0.1 eV per atom above the lowest. r²SCAN puts Eu's filled 4f levels too high, which narrows the gap of a compound of divalent Eu or closes it, and its volume can be 5% too small.", "r²SCAN can give a metal moments that are too large, or that the real one lacks, and can choose the wrong order.", "The moment on Ce is the spin alone, without the orbital moment, which opposes the spin and is usually larger."], "caution": "Some of these results are doubtful; see the notes after them.", "structure": {"cell": {"a": 4.508, "b": 4.496, "c": 18.344}, "sites": [["Ce", "2a", 0, 0, 0], ["Eu", "2b", 0.5, 0, 0.2209], ["Ni", "2a", 0, 0, 0.7943], ["Ni", "2b", 0.5, 0, 0.431], ["Sn", "2a", 0, 0, 0.3619], ["Sn", "2a", 0, 0, 0.6592], ["Sn", "2b", 0.5, 0, 0.5653], ["Sn", "2b", 0.5, 0, 0.861]], "relaxed_in": "r²SCAN", "starting_structure": "a calculated one from the Open Quantum Materials Database"}, "values": {"magnetic_order": "antiferromagnetic", "kind_of_order_is_decided_in_this_method": false, "net_moment_μB_per_formula_unit": 0.0, "site_moments_μB": {"Ce": [1.04, -1.04], "Eu": [6.84, -6.84], "Ni2": [0.04, -0.04]}, "with_spin_orbit": {"sizes_of_spin_moments_μB": {"Ce": 1.02, "Eu": 6.8}}, "without_it_on_the_same_k_points": {"sizes_of_spin_moments_μB": {"Ce": 1.04, "Eu": 6.84}}, "list_of_orders": [{"order": "the ground state's order (spins opposed in all of the Ce–Ce pairs at 4.49 Å, all at 4.51 Å, half of the Ce–Eu pairs at 4.65 Å and half at 6.01 Å)", "energy_meV_per_magnetic_atom": -47}, {"order": "parallel spins", "energy_meV_per_magnetic_atom": 0}, {"order": "spins opposed in none of the Ce–Ce pairs at 4.49 Å, all at 4.51 Å, half of the Ce–Eu pairs at 4.65 Å and half at 6.01 Å", "energy_meV_per_magnetic_atom": 0.4}, {"order": "Ce opposed to Eu (spins opposed in none of the Ce–Ce pairs at 4.49 Å, none at 4.51 Å, all of the Ce–Eu pairs at 4.65 Å and all at 6.01 Å)", "energy_meV_per_magnetic_atom": 43}]}, "ground_state": {"method": "r²SCAN", "program": "dft", "energy_above_hull_meV_per_atom": 1}, "notes_on_the_results": {"notes": ["By their coarse meshes of k-points, the list's energies can be several meV off.", "The magnetic order is undecided, since the lowest states are too close to rank with confidence. One of them has a net moment of 8.0 μB per formula unit, and the values are for another. Spins are opposed in all of the Ce–Ce pairs at 4.50 Å and in all of the Eu–Eu pairs at 4.50 Å.", "This is the lowest state found from eight collinear starts. The list's distances and energies, per Ce or Eu atom, are from rougher runs with fewer k-points, on the structure relaxed from parallel spins. With the two compared states relaxed and with the full k-points, this state lies 0.7 meV per Ce or Eu atom below parallel spins. The list leaves out further states, from +2.6 up.", "The list's differences are far larger than the final runs', so its states probably have other fillings of the orbitals, and those differences aren't couplings of the spins."]}}